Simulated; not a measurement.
{"formula": "Sr2CePuO6", "space_group": "P2_1/c", "property": "effective masses", "method": {"name": "r²SCAN without spin–orbit coupling or phonons, as the bare bands' conductivity masses, averaged over each edge's carriers at 300 K", "program": "The DFT code and BoltzTraP2 26.3.1"}, "notes": ["A carrier's mass is the harmonic mean over directions.", "The distance to the next band is the least at one k-point, among the states within 0.1 eV of the edge.", "A density-of-states mass is that of one band with both spins which would hold as many carriers.", "The moments are held in their order, which a real crystal may have lost at 300 K. Another order, even of nearly the same energy, can halve or double a heavy mass.", "Values are capped at 50 mₑ. A heavier mass is only rough, and the interpolation's noise can make it far too light.", "In reality an actinide's 5f bands are much changed by spin–orbit coupling and by correlation, which are left out, so the figures for any edge that is made of them are only a rough guide.", "Coordinates of k are in the reciprocal axes of the conventional cell.", "The remaining notes are on the crystal's structure and ground state.", "A partly filled 5f shell has several states in r²SCAN, and a calculation can end in one that is up to 0.1 eV per atom above the lowest, with another gap and another ranking of the magnetic orders.", "r²SCAN puts the filled 5f levels of plutonium too high and the empty ones too low, so the real gap may be much wider than r²SCAN's, as it was by 1.5 to 2 eV in our tests of three dioxides.", "With spin–orbit coupling a gap in r²SCAN is usually too narrow, so it needn't be nearer the real one than the gap without.", "r²SCAN can choose the wrong magnetic order, or give one to a crystal that really has none."], "caution": "Some of these results are doubtful; see the notes after them.", "values": {"electron_mass_mₑ": "over 50", "electron_masses_by_direction_mₑ": {"at 12° from a": "over 50", "at 12° from the normal to the ab plane": "over 50", "along b": "over 50"}, "electron_density_of_states_mass_mₑ": 34, "effective_density_of_conduction_states_at_300_K_per_cm3": 5.1e+21, "conduction_bottom_at": "zone-boundary point k = (0.5, 0, −1)", "distance_to_the_next_conduction_band_of_its_spin_eV": 0.0, "distance_to_the_conduction_bottom_of_the_other_spin_eV": 0.04, "hole_mass_mₑ": 15, "hole_masses_by_direction_mₑ": {"at 16° from c": 7.6, "along b": 27, "at 16° from the normal to the bc plane": 39}, "hole_density_of_states_mass_mₑ": 7.1, "effective_density_of_valence_states_at_300_K_per_cm3": 4.8e+20, "valence_top_at": "Γ", "distance_to_the_next_valence_band_of_its_spin_eV": 0.0, "distance_to_the_valence_top_of_the_other_spin_eV": 1.75}, "structure": {"cell": {"a": 5.994, "b": 6.139, "c": 10.502, "beta": 125.1}, "sites": [["Sr", "4e", 0.2639, 0.0465, 0.7483], ["Ce", "2a", 0, 0, 0], ["Pu", "2d", 0.5, 0, 0.5], ["O", "4e", 0.1453, 0.0434, 0.2516], ["O", "4e", 0.2635, 0.7032, 0.0582], ["O", "4e", 0.3576, 0.2081, 0.0607]], "relaxed_in": "r²SCAN", "starting_structure": "a calculated one from the Alexandria database"}, "ground_state": {"method": "r²SCAN", "program": "dft", "energy_above_hull_meV_per_atom": 24, "magnetic_order": "ferromagnetic", "kind_of_order_is_decided_in_this_method": false}, "notes_on_the_results": {"notes": ["The conduction band comes within 0.02 eV of its bottom at Γ too.", "Electrons, whose edge lies at the zone-boundary point k = (0.5, 0, −1): 370 mₑ at 12° from a, 1100 at 12° from the normal to the ab plane and 1400 along b, with a harmonic mean of 680. Their band comes within 0.02 eV of that edge at Γ, where the gap counts as direct. Their density-of-states mass, that of one band with both spins which would hold as many carriers as all their valleys do, is 34.4 mₑ. At the edge's own wavevector, the next band of its spin lies 0.01 eV higher. Among the states within 0.1 eV of the edge, that vertical distance falls to zero. The other spin's edge lies about 0.04 eV higher.", "The gap of these bands, 0.93 eV, is well under HSE06's, 3.05, so their edges may be other states than the real ones, or have other shapes.", "The conduction band may be cerium's 4f, which r²SCAN misplaces.", "The remaining notes are on the crystal's structure and ground state.", "The ground state's moments on plutonium are the spins alone, without the orbital moments that spin–orbit coupling brings. The real moments on plutonium, and their order, may be quite different, or they may vanish.", "The magnetic order is undecided, since the lowest states are too close to rank with confidence."], "on_the_method": {"known_error": "We have no test on magnets or on bands as narrow as its electrons' and holes', whose masses depend strongly on the functional, and whose real carriers often hop as small polarons."}}, "run_times": {"this_property": ["r²SCAN single point with band energies, 4 runs (20 atoms, 160 k-points, spin-polarised): from 3.4 min (bands at 161 k-points) to 5.4 min (bands at 320 k-points) on 16 vCPUs (Intel Xeon), summing to 17 min.", "BoltzTraP2, band interpolation and Boltzmann transport (20 atoms, 28 bands, 178 irreducible k-points): 9 s on 4 vCPUs (AMD EPYC).", "Together these used 4.6 vCPU-hours."]}}